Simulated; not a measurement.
{"property": "capture of carriers at a defect's level", "host": "diamond", "formula": "C", "space_group": "Fd-3m", "defect": "Ir on a site of C", "symbol": "Ir_C", "level": "(0/-1)", "series": ["Capture at the levels of Ir_C in diamond", "Capture at the (0/-1) level of Ir_C in diamond, alone and with a neighbouring defect", "Capture at the (0/-1) level of defects on a site of C in diamond", "Capture at the (0/-1) level of Ir on a group-IV site, in several hosts"], "method": "Every value is calculated by DFT, and not measured, in our plane-wave PAW DFT code. Each is under its method's name: the screened hybrid HSE06; DD-r²SCAN, which is r²SCAN with a share of 1/ε∞ = 0.173 of unscreened exact exchange; the middle-range hybrid HISS; or plain r²SCAN, whose gap is too narrow. The cell has 216 sites, on r²SCAN's lattice, with a shifted 2×2×2 k-mesh and smooth cutoffs centred on 390 eV (HSE06 and HISS) and 570 eV (DD-r²SCAN and r²SCAN). Each charge's start came from a search of many sites, shapes and spins in r²SCAN and HSE06. HSE06 relaxed those starts. To find two states that a downhill path joins, one charge's structure is then given the other charge and relaxed. Each method relaxed both states at those spins, and followed each along the line through the minima, with closed shells kept unpolarised. Lower electronic states were searched for at both minima's structures, and not at the other points. The points take a looser SCF tolerance than the default, which moved a test's energy by under 0.2 meV. Where the carrier leaves its orbital on the defect, the difference of the two curves is extended as a straight line. Levels have Kumagai and Oba's correction (Phys. Rev. B 89, 195205), and count from that method's own band edges. Cross-sections follow Alkauskas, Yan and Van de Walle (Phys. Rev. B 90, 075202), on each method's anharmonic curves. All take HSE06's electron–phonon coupling with the bands within 26 meV of the edge, uncorrected for the cell's charge, and a point charge's Sommerfeld factor at HSE06's harmonic mean mass. That analysis is by our own code. There is no spin–orbit coupling, dispersion term, vibrational entropy or narrowing of the gap by vibrations.", "lab_check": {"result": "This kind missed most of the marks that were set before it was compared with measurements. Only its levels passed. The figures are HSE06's, mostly for Si, Ge and GaN, and no gate oxide or silicon nitride was checked.", "levels": "Passed in HSE06 and DD-r²SCAN, and missed in the other two. 55 of 57 were found, and missed by 0.13 eV on average (10% of the gap), and by up to 0.67. DD-r²SCAN's missed by 0.13, HISS's by 0.18 and r²SCAN's by 0.28. Differences within a host missed by 0.14 eV, which is 90% of their mean size, though those over 0.2 eV had the right sign in 93% of pairs. The only three in oxides (Ga₂O₃ and ZnO) were all about 0.4 eV too shallow (34 to 71% of their depth). HSE06's gaps of GaN and AlN are 8% too narrow, and the other hybrids' 5 to 16% too wide. Oxides' gaps may be further off.", "relaxation_energies": "Missed. 20 were too large by 0.17 eV on average (53% of the measured mean), as an offset and not a factor, and the other hybrids' were larger still. In GaN about 0.07 eV of that comes from how the measured ones are defined. Changes within a host were good to 28%, and those over 0.1 eV had the right sign in 96% of pairs. Ten phonon energies were 37% too low, largely as they leave out the ions beyond the cell.", "light": "Missed. All 16 energies were too low, by 0.45 eV on average (17%; DD-r²SCAN's missed by 12% and HISS's by 11%) and by up to 1.3 in ZnO, though changes over 0.2 eV within a host all had the right sign. Ten widths in GaN were within 11% on average, but their order was unreliable.", "cross_sections": "Missed badly. 30 of 44 got a value. The 16 that release under three times their relaxation energy were off by a median factor of 10, and by up to 10⁵. The other 14 were off by a median factor of about 6,000, and by up to 10¹⁰ or more, nearly all too low, as were all 7 at attractive centres.", "barriers": "Missed. The cross-sections' own had a value for only 11, which missed by 0.02 eV on average, or as much as their size. Of the 16 classical barriers on the curves, 8 were under 0.1 eV, and the rest were 0.12 to 2.3 eV. So a high barrier or a small cross-section here doesn't show that the real capture is slow."}, "known_error": "A random sample, of 69 levels of 25 defects, was repeated in HSE06 in a cell about twice as large, at one k-point. In gaps over 2 eV the levels moved by 0.3% of the gap on average, the relaxation energies by 1.5% of their mean and the barriers by 5% of theirs. In narrower gaps those were 1.3%, 7% and 27%, the last mostly in a few cases. Cross-sections typically moved under twofold, but at worst by over 10⁵ (in Ge). By the later, fuller set of those repeats, about one in nine distances between the minima, and one in seven Huang–Rhys factors, moved by 10% or more. Searching 26 crossings in all coordinates changed their barriers by about 20% of their mean, and lowered 5 by over 0.1 eV. In a small cell, VASP's HSE06 repeated 172 sums of the two relaxation energies to 0.3% of their mean in the wider gaps, and to 0.5% in the narrower. In one more it ended in another electronic state, and was 55% higher. A barrier that rests on an extended curve is rough. Searching 47 defects again, with three times the random moves, found a state that was over 0.1 eV lower at 5 of their 154 stable charges (3%), all in oxides.", "definitions": "Q is the mass-weighted distance along the straight line from the higher charge's minimum (x = 0) to the lower's (x = 1). A charge's relaxation energy is its energy at the other's structure above its own minimum. Its phonon energy is from the cell's curvature along Q about that minimum, and its Huang–Rhys factor counts the phonons in its relaxation. A barrier on the curves is the least classical energy at which the two states meet, with the carrier at its band's edge. Tunnelling or a crossing off the line can make a real activation energy far lower, and a repulsive centre's field adds to it. Marcus's is (released − λ)²/4λ, for the mean relaxation energy λ, where the two are within twofold. A capture is inverted if it releases more than the final charge's relaxation energy. Light's energies are vertical ones, between the level and that band's edge. They're given where they lie in the gap and both charges keep the carrier on the defect, and don't show that it glows. A width is at half height, for a Gaussian. It takes one vibration along the line for all those in the cell, and so is narrower than they would give wherever soft and stiff ones both take part. A cross-section is for direct capture by many phonons alone, into one final structure, and is the coefficient over √(3kT/m), with the density-of-states mass. It leaves out capture through excited or hydrogen-like states, other vibrations, Auger capture and light, so a real one can be far larger. The carrier is taken to be in its band, though many oxides trap holes by themselves. A host's atom between the sites, with an empty site beside it, has sometimes just swung aside by about 1 Å, with its bonds whole. A small v is a vacancy.", "band_gap_eV": {"HSE06": 5.29, "DD-r²SCAN": 5.59, "HISS": 6.02, "r²SCAN": 4.36}, "level_above_valence_band_eV": {"HSE06": 4.3, "DD-r²SCAN": 4.52, "HISS": 4.74, "r²SCAN": 3.86}, "distance_between_the_minima_u½Å": {"HSE06": 1.75, "DD-r²SCAN": 1.72, "HISS": 1.74, "r²SCAN": 1.73}, "longest_move_of_an_atom_Å": {"HSE06": 0.12, "DD-r²SCAN": 0.11, "HISS": 0.12, "r²SCAN": 0.11}, "states": [{"charge": 0, "net_spin_μB": 1, "structure_in_HSE06": "One Ir lies on a 4-fold site of C, with 12 C at 1.84 to 2.58 Å. Only an atom's twelve nearest neighbours are counted, and others may be as near as the last.", "relaxation_energy_eV": {"HSE06": 0.23, "DD-r²SCAN": 0.23, "HISS": 0.24, "r²SCAN": 0.22}, "phonon_energy_meV": {"HSE06": 25, "DD-r²SCAN": 25, "HISS": 26, "r²SCAN": 25}, "Huang_Rhys_factor": {"HSE06": 9.1, "DD-r²SCAN": 8.9, "HISS": 9.2, "r²SCAN": 8.9}}, {"charge": -1, "net_spin_μB": 0, "structure_in_HSE06": "One Ir lies on a 4-fold site of C, with 12 C at 1.83 to 2.58 Å. Only an atom's twelve nearest neighbours are counted, and others may be as near as the last.", "relaxation_energy_eV": {"HSE06": 0.26, "DD-r²SCAN": 0.26, "HISS": 0.28, "r²SCAN": 0.23}, "phonon_energy_meV": {"HSE06": 28, "DD-r²SCAN": 28, "HISS": 29, "r²SCAN": 27}, "Huang_Rhys_factor": {"HSE06": 9.5, "DD-r²SCAN": 9.3, "HISS": 9.8, "r²SCAN": 8.6}}], "electron_capture": {"reaction": "Ir_C(0) + e⁻ → Ir_C(-1)", "centre": "neutral", "energy_released_eV": {"HSE06": 0.99, "DD-r²SCAN": 1.07, "HISS": 1.28, "r²SCAN": 0.5}, "barrier_rests_on_an_extended_curve_in": "HISS and r²SCAN", "barrier_on_the_curves_eV": {"HSE06": "not found, as too few points count", "DD-r²SCAN": "not found, as too few points count", "r²SCAN": 0.09}, "Marcus's_barrier_eV": {"HSE06": 0.58, "DD-r²SCAN": 0.69, "HISS": 1.01, "r²SCAN": 0.09}, "emitted_light_eV": {"HSE06": 0.73, "DD-r²SCAN": 0.81, "HISS": 1.0, "r²SCAN": 0.27}, "its_width_at_0_K_eV": {"HSE06": 0.2, "DD-r²SCAN": 0.2, "HISS": 0.21, "r²SCAN": 0.17}, "absorbed_light_that_frees_the_carrier_eV": {"HSE06": 1.22, "DD-r²SCAN": 1.29, "HISS": 1.52, "r²SCAN": 0.72}, "direct_multiphonon_cross_section_at_300_K_cm²": {"HISS": 2.3e-20, "r²SCAN": 3.8e-16}, "in_HSE06": {"coupling_eV_per_u½Å": 0.019, "coupling_taken_at": "Ir_C(-1)", "Sommerfeld_factor_at_300_K": 1.0}}, "hole_capture": {"reaction": "Ir_C(-1) + h⁺ → Ir_C(0)", "centre": "attractive", "energy_released_eV": {"HSE06": 4.3, "DD-r²SCAN": 4.52, "HISS": 4.74, "r²SCAN": 3.86}, "barrier_on_the_curves_eV": {"HSE06": "over 2.5", "DD-r²SCAN": "over 2.5", "HISS": "over 2.5", "r²SCAN": "over 2.5"}, "Marcus's_barrier_eV": {"HSE06": "over 2.5", "DD-r²SCAN": "over 2.5", "HISS": "over 2.5", "r²SCAN": "over 2.5"}, "emitted_light_eV": {"HSE06": 4.07, "DD-r²SCAN": 4.29, "HISS": 4.5, "r²SCAN": 3.64}, "its_width_at_0_K_eV": {"HSE06": 0.17, "DD-r²SCAN": 0.17, "HISS": 0.17, "r²SCAN": 0.17}, "absorbed_light_that_frees_the_carrier_eV": {"HSE06": 4.56, "DD-r²SCAN": 4.78, "HISS": 5.02, "r²SCAN": 4.09}, "doubts_on_the_cross_section": "In HSE06 the capture releases over three times its relaxation energy, where one vibration gives far too little, and other routes usually take over. An attractive centre often captures much faster through its hydrogen-like states.", "direct_multiphonon_cross_section_at_300_K_cm²": {"HSE06": "under 1e-24", "DD-r²SCAN": "under 1e-24", "HISS": "under 1e-24", "r²SCAN": "under 1e-24"}, "in_HSE06": {"coupling_eV_per_u½Å": 0.017, "coupling_taken_at": "Ir_C(0)", "Sommerfeld_factor_at_300_K": 16.0}}, "agreement_between_methods": {"the_level_lies": {"in the gap's upper half": "HSE06, DD-r²SCAN, HISS and r²SCAN"}, "the_lower_barrier_on_the_curves_is": {"the electron's": "HISS and r²SCAN"}, "the_electron's_capture_is": {"inverted": "HSE06, DD-r²SCAN, HISS and r²SCAN"}, "the_hole's_capture_is": {"inverted": "HSE06, DD-r²SCAN, HISS and r²SCAN"}, "range_of_λ_among_the_hybrids_as_percent_of_its_mean": 6}, "atoms_in_HSE06": {"orbital_that_takes_the_carrier": "By Löwdin's projections at x = 0.5 and one k-point, which can make like atoms differ, it has 34% on C1 (mostly p) and 28% on Ir1 (mostly d), and 3% on the half of the atoms that is furthest from the defect.", "bonds_and_near_distances_that_change_most_Å_from_0_to_-1": ["C6–Ir1 2.505 → 2.419", "C7–Ir1 2.505 → 2.419", "C5–Ir1 2.505 → 2.419", "C4–Ir1 1.841 → 1.858", "C3–Ir1 1.841 → 1.858", "C2–Ir1 1.841 → 1.858"], "columns": "atom | place at x = 0, in Å from the defect's middle | move to x = 1, in Å | moments at x = 0 and 1, in μB", "nearest_atoms": ["Ir1 | 0.00 0.00 0.00 | -0.07 0.07 0.07 | 0.33 0.00", "C1 | -1.06 1.06 1.06 | -0.07 0.07 0.07 | 0.19 0.00", "C2 | 1.12 -1.12 0.94 | -0.01 0.01 -0.05 | 0.03 0.00", "C3 | 1.12 0.94 -1.12 | -0.01 -0.05 0.01 | 0.03 0.00", "C4 | -0.94 -1.12 -1.12 | 0.05 0.01 0.01 | 0.03 0.00", "C5 | 0.05 1.77 1.77 | 0.01 0.00 0.00 | 0.02 0.00", "C6 | -1.77 -0.05 1.77 | 0.00 -0.01 0.00 | 0.02 0.00", "C7 | -1.77 1.77 -0.05 | 0.00 0.00 -0.01 | 0.02 0.00"]}, "curves_in_HSE06": {"columns": "x | Q in u½Å | the cell's energy in eV above its own minimum, of Ir_C(0) | of Ir_C(-1). Brackets mark a point that the curve leaves out, as one charge's electrons are changing their state there or before it, and a dash one that wasn't obtained.", "points": ["-4.20 | -7.37 | (3.250) | –", "-1.61 | -2.82 | (0.285) | –", "-0.79 | -1.38 | 0.142 | (0.746)", "0.00 | 0.00 | 0.000 | 0.261", "0.25 | 0.44 | 0.014 | 0.150", "0.50 | 0.88 | 0.057 | 0.068", "0.75 | 1.32 | 0.127 | 0.017", "1.00 | 1.75 | 0.226 | 0.000", "1.72 | 3.01 | 0.676 | 0.149", "2.43 | 4.26 | 1.389 | 0.611", "3.14 | 5.50 | 2.404 | 1.408", "3.87 | 6.80 | 3.816 | 2.605"]}, "host_crystal": {"primitive_cell_Å": ["0.0000 1.7799 -1.7799", "-1.7799 -1.7799 0.0000", "0.0000 1.7799 1.7799"], "supercell_matrix": [[-3, 0, 3], [-3, 0, -3], [-3, -6, -3]], "nearest_image_Å": 10.7, "means_over_directions_in_r²SCAN": {"optical_permittivity": 5.78, "static_permittivity": 5.78}, "masses_of_one_band_and_valley_in_HSE06": {"electron": {"density_of_states": 0.48, "harmonic_mean": 0.37}, "hole": {"density_of_states": 0.61, "harmonic_mean": 0.33}}}, "run_times": ["HSE06 relaxation and search for lower electronic states in our DFT code, 3 runs (216 atoms): 22 to 29 s each on one H100.", "HSE06 in our DFT code: both charges' relaxations, the points of both curves, and the searches for lower electronic states (216 atoms): 197 s on one H100.", "HSE06 relaxation of the perfect supercell, and band edges in the primitive cell, in our DFT code (216 atoms): 9 s on one H200.", "HSE06 electron–phonon couplings with the band edges in our DFT code (216 atoms): 105 s on one H100.", "DD-r²SCAN in our DFT code: both charges' relaxations, the points of both curves, and the searches for lower electronic states (216 atoms): 600 s on one H100.", "DD-r²SCAN relaxation of the perfect supercell, and band edges in the primitive cell, in our DFT code (216 atoms): 15 s on one H100.", "HISS in our DFT code: both charges' relaxations, the points of both curves, and the searches for lower electronic states (216 atoms): 273 s on one H100.", "HISS relaxation of the perfect supercell, and band edges in the primitive cell, in our DFT code (216 atoms): 27 s on one H200.", "r²SCAN in our DFT code: both charges' relaxations, the points of both curves, and the searches for lower electronic states (216 atoms): 2,054 s on 32 vCPUs (AMD EPYC 9755).", "r²SCAN relaxation of the perfect supercell, and band edges in the primitive cell, in our DFT code (216 atoms): 71 s on 32 vCPUs (Intel Xeon)."]}